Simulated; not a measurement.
{"material": "amorphous Fe₇₄B₁₆Si₁₀", "nominal_atomic_percent": {"B": 16.0, "Fe": 74.0, "Si": 10.0}, "how_its_cells_were_made": "The learned potential PET-OMat-S 1.0 cooled 4 melts of about 100 atoms (starting temperature 2400 to 2600 K) at 67 to 72 K/ps, with its pressure corrected to DFT's, to 45% of their starting temperature, and then to 300 K in a few ps. VASP, in r²SCAN at one k-point, with collinear spin from a ferromagnetic start, then relaxed each glass's atoms and volume at 0 K. So fast a quench leaves more disorder than a real glass has, and the composition may really crystallise or unmix.", "cell": "Number 4 of 4. One cell's values scatter about the glass's.", "atoms_in_the_cell": {"B": 16, "Fe": 74, "Si": 10}, "structure": {"method": "A learned potential's quench, relaxed in r²SCAN by VASP.", "cubic_cell_side_angstrom": 10.262, "positions_angstrom": {"B": [[8.5, 10.22, 3.47], [10.01, 9.54, 9.96], [6.37, 0.99, 5.95], [3.62, 9.68, 3.37], [1.0, 8.88, 2.38], [2.1, 8.83, 3.72], [5.92, 4.69, 5.65], [0.86, 1.4, 6.12], [8.4, 7.57, 5.01], [8.79, 8.95, 6.12], [2.92, 6.03, 4.31], [1.77, 4.21, 0.74], [5.11, 9.28, 8.4], [7.87, 1.02, 8.23], [2.49, 8.41, 9.88], [6.78, 1.63, 0.9]], "Fe": [[4.19, 6.31, 8.49], [0.47, 7.75, 0.72], [7.24, 2.52, 9.36], [7.01, 10.23, 2.09], [6.22, 5.68, 7.39], [6.42, 6.73, 4.72], [8.23, 5.34, 5.83], [0.48, 9.58, 6.47], [3.04, 4.37, 9.37], [4.48, 0.44, 1.66], [4.08, 6.61, 2.47], [7.57, 1.59, 4.41], [1.5, 6.95, 3.07], [6.72, 3.88, 0.88], [9.59, 3.03, 5.72], [7.25, 4.0, 4.14], [8.35, 8.73, 0.36], [5.35, 2.71, 5.19], [4.19, 6.07, 5.95], [6.45, 5.83, 2.49], [7.14, 3.11, 6.8], [2.32, 10.23, 5.15], [2.0, 0.53, 2.74], [4.95, 2.21, 0.08], [4.73, 4.74, 3.85], [9.99, 7.19, 6.58], [9.97, 3.54, 3.45], [9.41, 3.6, 0.39], [3.68, 0.06, 9.54], [5.49, 1.5, 7.86], [1.51, 3.26, 7.2], [7.65, 7.46, 6.9], [0.94, 8.41, 8.61], [1.54, 2.51, 4.45], [5.47, 5.95, 0.2], [1.49, 0.04, 0.37], [10.08, 8.7, 4.18], [2.07, 5.78, 7.43], [8.37, 2.03, 2.25], [4.36, 3.92, 7.15], [8.06, 8.11, 2.86], [8.83, 1.01, 0.02], [9.25, 6.19, 3.72], [0.8, 5.17, 4.94], [0.51, 5.26, 9.42], [2.75, 2.28, 1.05], [4.17, 4.29, 1.41], [6.69, 7.66, 9.06], [3.32, 1.86, 6.12], [5.4, 8.65, 3.01], [8.29, 6.32, 0.74], [1.08, 2.52, 9.61], [9.73, 9.98, 1.89], [9.28, 2.83, 8.19], [1.83, 7.56, 5.56], [2.2, 0.47, 7.68], [8.73, 0.83, 6.36], [5.17, 0.57, 4.12], [2.92, 8.61, 1.65], [2.95, 4.15, 5.32], [5.89, 2.49, 2.63], [8.01, 4.92, 8.91], [3.94, 8.11, 4.69], [7.07, 9.36, 4.88], [2.55, 6.3, 0.48], [3.13, 8.39, 7.67], [6.5, 10.22, 9.78], [4.52, 8.23, 10.19], [0.31, 5.4, 1.74], [6.8, 9.7, 7.3], [2.26, 4.54, 2.88], [10.13, 0.93, 4.21], [8.84, 9.25, 8.25], [4.57, 10.05, 6.35]], "Si": [[9.14, 7.05, 8.94], [6.42, 7.88, 1.16], [0.07, 0.75, 8.36], [10.05, 4.88, 7.21], [5.38, 7.87, 6.77], [8.4, 4.57, 2.23], [5.58, 4.1, 9.03], [0.42, 1.95, 1.68], [3.29, 2.25, 8.61], [3.63, 2.48, 3.39]]}}, "density": {"method": "The volume that VASP's r²SCAN gave after the learned potential's quench.", "known_error": "Against 31 measured amorphous metals it was 3% high on average, and its root-mean-square error in a change was 9%.", "g_per_cm3": 7.05}}